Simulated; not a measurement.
{"formula": "Ga3AlAs4", "space_group": "P-43m", "property": "barrier to an ion's migration", "of": {"ion": "Al", "charge": 3, "mechanism": "interstitial", "path": "the easiest"}, "method": {"name": "HSE06 in a supercell, on paths from nudged elastic bands in the learned potential PET-MAD", "program": "The DFT code, with UPET 0.3.1 and ASE 3.30 for the paths", "known_error": "In our tests on 21 barriers of charged defects in insulators, nearly all of them vacancies, HSE06 missed the measured one by 0.16 eV on average and was too low in 17, where r²SCAN missed by 0.13 eV; none of those had a charge of over 2, for which supercells err more."}, "notes": ["The barrier is the least energy, above the lowest form of one isolated interstitial, at which the hops that were found join into an endless path. The energy to make the interstitial, its binding to other defects, and zero-point motion are left out.", "The supercell has 64 atoms and repeats every 11.3 Å, with the crystal's lattice held. The interstitial is made by adding Al³⁺, against a uniform background charge, so no polaron goes with it. A real interstitial may take a lower charge than that. The lattice is r²SCAN's, and HSE06's own could give another barrier. The potential has no notion of charge, so its own energies may be those of another charge.", "The potential's own values, the hops' lengths and the size corrections come from structures that the learned potential PET-MAD relaxed and DFT didn't. The potential was trained on r²SCAN, and has no notion of charge.", "Each energy has its own size correction, for the strain between the defect and its periodic copies, which the potential finds in a cell of 256 atoms.", "HSE06 samples the supercell's whole zone with one special k-point.", "The search follows a limited number of forms and hops, and can miss a lower path.", "Fixed settings of the search for hops, unless a run says otherwise: BFGS relaxes the defect's forms to 0.015 eV/Å or for 150 steps, whichever comes first. A band starts with 5 to 9 images between its ends, and has springs of 1 eV/Å² and the improved tangent. FIRE moves it to 0.3 eV/Å or for 25 steps, and then, with its top image climbing and looser limits for the others, to 0.04 eV/Å or for 80 steps. A band that passes a resting place is split there. A top image that hasn't settled is then moved on its own, by BFGS. A hop is given up if its ends relax to other places, if over 0.12 eV/Å is left on its top image, or if an atom jumps over 2.2 Å between images. In a larger cell BFGS relaxes each form and saddle to 0.01 eV/Å or for 110 steps, with a saddle kept from moving along its band. Any band still running 120 minutes into the search is stopped, and so is any relaxation at 180 minutes.", "Fixed settings of DFT's correction of a hop: it takes up to 10 quasi-Newton steps, which start from the potential's force constants and move no atom over 0.2 Å. They end once the next is predicted to change the energy by under 0.02 eV, or 0.06 after the last that is allowed, and that change is added. A saddle whose first forces reach 0.15 eV/Å (rms) is also tested by a step off it, if any step is left. HSE06 takes its own such steps after the semilocal functional's, from that one's geometry and force constants wherever it has settled the cell.", "The remaining notes are on the crystal's structure and ground state.", "The gap in r²SCAN is typically 20 to 30% too narrow, by our tests."], "structure": {"cell": {"a": 5.671}, "sites": [["Ga", "3c", 0, 0.5, 0.5], ["Al", "1a", 0, 0, 0], ["As", "4e", 0.2498, 0.2498, 0.2498]], "relaxed_in": "r²SCAN", "starting_structure": "an ordered model of a disordered alloy, made by putting other elements into a structure from the Materials Project or the Crystallography Open Database and relaxing it with the learned potential PET-OMat"}, "values": {"barrier_eV": 0.99, "path_crosses_the_crystal": "in all three directions", "hops_calculated_in_DFT": [{"between": "form A and form C", "length_Å": 2.51, "saddle_above_the_lowest_form_eV": 0.99}], "energy_above_the_lowest_form_eV": {"form A": 0.0, "form B": 0.06}, "neighbours_of_the_moving_ion": {"at_the_limiting_saddle": "3 As at 2.43 to 2.47 Å, 2 Ga at 2.63 Å and 1 Al at 2.66 Å", "nearest_other_atom_there": "Ga at 3.35 Å", "nearest_As_there_had_they_not_moved": "2.38 to 2.44 Å"}, "size_correction_in_the_barrier_eV": 0.01, "by_the_learned_potential_alone": {"barrier_eV": 0.91, "energies_along_the_limiting_hop_without_size_correction_eV": [0.0, 0.21, 0.67, 0.9, 0.71, 0.38, 0.27], "limiting_hop_bows_by_Å": 0.0}}, "ground_state": {"method": "r²SCAN", "program": "dft", "energy_above_hull_meV_per_atom": 3, "magnetic_order": "none"}, "notes_on_the_results": {"notes": ["As the potential relaxes it, without DFT, the interstitial can rest in several forms. Form A is at (0.00, 0.00, 0.50), with 4 As at 2.49 Å, 2 Al at 2.92 Å and 4 Ga at 2.96 Å. Form B, which is 0.12 eV higher, is at (0.50, 0.50, 0.50), with 4 As at 2.48 Å and 6 Ga at 2.98 Å. Form C, which is 0.34 eV higher, is at (0.26, 0.26, 0.74), with 3 Ga at 2.62 Å, 1 Al at 2.66 Å and 6 As at 2.76 to 2.97 Å.", "For comparison, r²SCAN by the DFT code puts the limiting saddle 0.97 eV above the same form of the interstitial, with the same correction for the cell's size, where HSE06 has 0.99.", "On the interstitial as r²SCAN had relaxed it, HSE06 found forces of 0.05 eV/Å (rms), so small that the gain from relaxing was only estimated. On the saddle as r²SCAN had relaxed it, HSE06 found forces of 0.06 eV/Å (rms), and took 1 step, which moved atoms by up to 0.08 Å.", "In the supercell the potential has 0.90 eV for the saddle that limits its own easiest path, and on the same structures, with no atom moved, a second potential, PET-OMat, has 0.88 eV."]}, "run_times": {"this_property": ["HSE06 single point, 5 runs: from 8 s (8 atoms, 32 k-points) to 94 s (65 atoms, 1 k-point, charged cell) on 16 vCPUs (AMD EPYC), summing to 5.6 min.", "r²SCAN single point, 8 runs: from 6 s (8 atoms, 32 k-points) to 33 s (65 atoms, 1 k-point, charged cell) on 4 vCPUs, summing to 3.6 min.", "The learned potential PET-MAD, relaxations and nudged elastic bands for an interstitial's hops (65 atoms, at least 2 paths, minima and saddles relaxed again with 257 atoms): 83 s on 16 vCPUs (Intel Xeon).", "The learned potential PET-MAD, finite-difference Hessian to precondition DFT's steps, 3 runs (65 atoms): 61 to 65 s each on 4 vCPUs (AMD EPYC), summing to 3.1 min.", "Together these used 2.3 vCPU-hours."]}}